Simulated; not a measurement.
{"formula": "LaSi2", "space_group": "I4_1/amd", "property": "relaxed structure and ground state", "method": {"name": "revPBE", "program": "dft", "in_general": "The crystal is relaxed with density functional theory in a plane-wave PAW code, using revPBE, a GGA functional, with spin. DFT starts from a learned potential's guess (PET-MAD or PET-OMat) where that lies near the starting structure, and from the starting structure too where the guess goes far. A few collinear magnetic orders are tried wherever a moment survives, and the relaxation keeps the starting symmetry unless such an order lowers it. All this is at 0 K, for perfectly ordered crystals, without zero-point energy, spin–orbit coupling, a Hubbard U or long-range dispersion forces."}, "structure": {"origin_choice": 2, "cell": {"a": 4.365, "c": 13.939}, "sites": [["La", "4a", 0, 0.75, 0.125], ["Si", "8e", 0, 0.25, 0.2902]], "relaxed_in": "revPBE", "starting_structure": "a calculated one from the Materials Project", "before_relaxation": {"space_group": "I4_1/amd", "origin_choice": 2, "cell": {"a": 4.388, "c": 13.61}, "sites": [["La", "4a", 0, 0.75, 0.125], ["Si", "8e", 0, 0.25, 0.2892]]}}, "values": {"volume_Å3_per_atom": 22.13, "density_g_per_cm3": 4.88, "formation_energy_eV_per_atom": -0.647, "band_gap_eV": 0.0, "magnetic_order": "none"}, "notes_on_the_results": {"notes": ["Relaxed LaSi₂: space group I4_1/amd, 6 atoms in the primitive cell, 22.13 Å³ per atom, 4.88 g/cm³", "Neighbours: La has 12 Si (4 at 3.17 and 8 at 3.30 Å). Si has 3 Si (1 at 2.36 and 2 at 2.45 Å) and 6 La (2 at 3.17 and 4 at 3.30 Å).", "Formation energy: −0.647 eV per atom, from double hcp La (space group P6_3/mmc) and Si (space group Fd-3m).", "Magnetism: no moments. No lower state came from starting with parallel or opposed spins.", "Band gap (revPBE): none, so it is a metal. The density of states at the Fermi level, averaged over about 0.1 eV, is 0.55 per eV per atom."]}, "run_times": {"this_calculation": ["revPBE single point, 13 runs: from 3 s (6 atoms, 243 k-points, light settings) to 30 s (12 atoms, 144 k-points, spin-polarised, light settings) on 4 vCPUs, summing to 2.5 min.", "revPBE relaxation (6 atoms, 288 k-points, 5 steps): 6 s on 4 vCPUs (AMD EPYC).", "revPBE single point with band energies (6 atoms, 400 k-points, bands at 172 k-points): 8 s on 4 vCPUs (AMD EPYC).", "Together these used 11 vCPU-minutes."]}}